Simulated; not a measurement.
{"formula": "Ag5SbS4", "space_group": "Cmc2_1", "property": "an insulator's quasiparticle gap, with spin–orbit coupling", "method": {"name": "G₀W₀ with spin–orbit coupling, starting from the crystal as relaxed in r²SCAN", "program": "dft", "run_in": "G₀W₀ with spin–orbit coupling", "as_run": ["G₀W₀ from r²SCAN, by the DFT code, on the structure that r²SCAN relaxed in the DFT code, with the screening's full dependence on frequency and without phonons. Each band edge is then moved as spin–orbit coupling moves it in r²SCAN."], "by_quantity": ["band gap, least direct gap: G₀W₀ from r²SCAN, plus r²SCAN's shift by spin–orbit coupling"], "in_general": "One step of many-body perturbation theory corrects the band edges, usually r²SCAN's. With elements beyond Ni, each then moves as spin–orbit coupling moves it in r²SCAN. Excitons and phonons are left out. On 23 heavy-atom crystals it missed measured gaps by 0.2 eV on average and 0.9 at worst, mostly too wide. Beyond those, CsF's was 0.8 too narrow. Those tests extrapolated the basis, where this calculation takes the DFT code's correction for it, and their errors needn't hold where compact d or f levels form a band edge. The DFT code calculates the quasiparticle levels, and r²SCAN's with and without the coupling. Our own scripts extrapolate the first in k-points, apply the DFT code's correction for the incomplete basis, interpolate them onto the crystal's denser bands, and add the coupling's effect.", "caveats": ["No parameter was fitted to measurement, but r²SCAN is G₀W₀'s usual start here because it came nearest to measured gaps in tests, which may have included this crystal."]}, "notes": ["G₀W₀ from r²SCAN, by the DFT code, on the structure that r²SCAN relaxed in the DFT code, with the screening's full dependence on frequency and without phonons. Each band edge is then moved as spin–orbit coupling moves it in r²SCAN."], "caution": "Some of these results are doubtful; see the notes after them.", "values": {"band_gap_by_G₀W₀_plus_r²SCAN's_shift_by_spin–orbit_coupling_in_eV": 1.59, "least_direct_gap_by_G₀W₀_plus_r²SCAN's_shift_by_spin–orbit_coupling_in_eV": 1.59, "excess_of_the_least_direct_gap_over_the_band_gap_by_G₀W₀_plus_r²SCAN's_shift_by_spin–orbit_coupling_in_eV": 0}, "structure": {"cell": {"a": 7.79, "b": 12.387, "c": 8.811}, "sites": [["Ag", "4a", 0, 0.1426, 0], ["Ag", "8b", 0.1927, 0.0592, 0.3485], ["Ag", "8b", 0.1845, 0.3776, 0.161], ["Sb", "4a", 0, 0.3267, 0.5645], ["S", "4a", 0, 0.0254, 0.6522], ["S", "4a", 0, 0.4843, 0.9713], ["S", "8b", 0.2318, 0.2659, 0.3974]], "relaxed_in": "r²SCAN", "starting_structure": "a measured one from the Crystallography Open Database"}, "notes_on_the_results": {"notes": ["Band gap in G₀W₀, with spin–orbit coupling: 1.59 eV, direct, at Γ. Without the coupling the band gap is 1.61 eV. The steps and the error that follow are of that gap.", "In r²SCAN, G₀W₀'s two edge states lie 1.02 eV apart. With bare exact exchange in place of r²SCAN's exchange and correlation they would lie 7.1 eV apart, so screening takes back 5.5 eV. The quasiparticles' weights Z are 0.75 at the top and 0.78 at the bottom.", "Convergence: 16 k-points, with the screening and the empty bands cut off at 100 eV, give an unconverged 1.29 eV between the final edge states. Extrapolating the mesh, from 8 and 16 points, changes that by +0.02 eV. The DFT code's own correction for the incomplete basis, taken from two further runs on that finer mesh, one without it and one with it and with the program's own choice of bands and screening cutoff, changes those states' separation by +0.30 eV. The numerical error is about ±0.25 eV, mostly from the basis. That error's share from the basis isn't measured for this crystal, but is taken as 40% of the correction, and at least 0.25 eV.", "The compact d levels of Ag converge very slowly with the basis in GW, so where they form a band edge, the gap rests on the DFT code's correction for that basis, and may be off by a few tenths of an eV."], "on_the_method": {"caveats": ["The compact d levels of Ag converge very slowly with the basis in GW, so where they form a band edge, the gap rests on the DFT code's correction for that basis, and may be off by a few tenths of an eV.", "The numerical error is about ±0.25 eV, mostly from the basis. That error's share from the basis isn't measured for this crystal, but is taken as 40% of the correction, and at least 0.25 eV."], "uncertainty_of_the_calculation": {"band gap": "0.25 eV"}}}, "run_times": {"this_calculation": ["G₀W₀@r²SCAN quasiparticle energies with their ground state, 2 runs (20 atoms, 1,099 bands, 100 eV screening cutoff): 37 s (8 k-points) and 1.8 min (16 k-points) on 16 vCPUs.", "G₀W₀@r²SCAN quasiparticle energies without the basis correction, with their ground state (20 atoms, 16 k-points, 1,099 bands, 100 eV screening cutoff): 2.6 min on 16 vCPUs (Intel Xeon).", "G₀W₀@r²SCAN quasiparticle energies with the basis correction, with their ground state (20 atoms, 16 k-points, 693 bands, 101 eV screening cutoff): 2.4 min on 16 vCPUs (Intel Xeon).", "r²SCAN single point with band energies, 2 runs (20 atoms, 36 k-points): 21 s (bands at 4 k-points) and 23 s (bands at 1 k-point) on 4 vCPUs (Intel Xeon).", "r²SCAN+SOC single point with band energies (20 atoms, 36 k-points, with a search for the band edges over many further k-points): 61 s on 16 vCPUs (AMD EPYC).", "Together these used 2.3 vCPU-hours."]}}